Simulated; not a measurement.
{"film": "ZrSi2", "face": "ZrSi₂(021)", "precursor": "ZrCp2Cl2", "co_reactants": ["SiH3N(CH3)2"], "abbreviations": {"CpH": "cyclopentadiene, C5H6", "Cp": "cyclopentadienyl, C5H5"}, "about": "A calculated cycle of thermal atomic layer deposition (ALD), in growth on one face of the film itself, so it says nothing of nucleation on another material. Its values are calculated, and use a measurement only where they say so. The precursor and the process may never have been tried, and volatility wasn't calculated. * marks an adsorbed species, (g) a gas and (s) a solid. Formulas show which atoms are joined, and no multiple bonds.", "caveat": "In rev-vdW-DF2's tests of this slab with Cl, CO and an adatom, a finer k-mesh than the energies' moved an energy of adsorption by up to 0.02 eV (1.3%), a wider cell (where the site was the same) by 0.03 eV (2.3%), and more held layers by 0.10 eV (7.1%), where the percentages are of those energies' mean size. By rev-vdW-DF2's static energies this ending would take up more Si even at the film's Si-poor limit, so a lone fragment here binds to a face that would probably be partly covered.", "series": ["Thermal ALD on ZrSi₂(021) with SiH3N(CH3)2, in which the metal's precursor changes", "Thermal ALD on ZrSi₂(021) from ZrCp2Cl2, in which the co-reactant changes", "Thermal ALD from ZrCp2Cl2 and SiH3N(CH3)2, in which the film or its face changes"], "conditions": "ZrCp2Cl2 at 10 Pa for 2 s, then SiH3N(CH3)2 at 100 Pa for 10 s, each followed by 5 s in vacuum.", "method": {"slab": "The slab was cut from the crystal at rev-vdW-DF2's lattice (a = 3.698, b = 14.789, c = 3.674 Å), and is 8.9 Å thick, with its lowest 56% of atoms held and Si outermost. In rev-vdW-DF2 it had the lowest surface energy, by only 2.8%, of 36 endings of 9 low-index faces that aren't polar, each in its smallest cell, at chemical potentials midway between those of the film's equilibria with its two neighbouring solids.", "dft": "Plane-wave PAW DFT in our DFT code. Each adsorbed fragment and each step was calculated alone on a slab about 11 to 14 Å wide. Learned potentials proposed poses and paths, and rev-vdW-DF2 gave the structures and the adsorbates' harmonic vibrations. r²SCAN+rVV10, optB88-vdW and RPBE are single points on those. optB88-vdW is close kin to rev-vdW-DF2, so their agreement shows little. RPBE has no dispersion, and can leave a molecule unbound on those structures, which acts as a false barrier to its landing, so its kinetics means little for bulky precursors.", "network": "The steps were listed by rule: the loss of each ligand, the scissions of small fragments, chosen transfers of H and of ligands, and the ways to volatile products. A step outside that list may be faster. A metal complex or silane that any of our cycles doses is taken only in the pose in which it lands, even where a step makes it on the face. Some have a form that is lower by 0.2 to about 2 eV, so such a step can be far too slow. A larger ligand breaks down only by the one or two routes that a rough search with the learned potential PET-MAD found easiest, and takes H in one order. That choice matters: for one Ru precursor, adding other cycles' carbon fragments cut the growth 7 to 600 times, and the precursor's own deposition thousands of times.", "rates": "Harmonic transition-state theory, on the adsorbates' own modes less a saddle's lowest, with those under 50 cm⁻¹ raised to that, and ideal gases with their full entropy. There's no tunnelling, and equivalent paths count once. Diffusion and a molecule's landing in its adsorbed state are assumed to have no barrier. An atom joins or leaves a solid, with no barrier, as a bare adatom. On a flat face a lone one usually lies well above the solid, so the last ligand may leave more easily at a real step or island. A metal atom can also do so with one of the face's O, as at a kink, and in a further run with one halogen. Either can give etching, which may or may not be real. Where DFT's layers of a compound film's own elements, or of Al or Zn, gather into islands, atoms also pass straight between those and the solids, which can speed etching as well as growth, though a step's values are a lone adatom's. Other atoms first have to leave theirs.", "simulation": "Our own mean-field rate equations, with 15 sites a nm² and nothing fitted to measurements, ran from the clean face for up to 100 cycles. Residues can go on building up for thousands, so even a growth that isn't marked as still changing may later fall, or stop. By-products never return, one with a metal, Si or B but no C or H leaves no faster than its vapour pressure in that functional allows (where it isn't also a reactant, and the calculated solids and 100 Pa of O2 can make it up; RPBE's is often many powers of ten above the others', and can give false etching), and the face keeps its structure. In a cycle, residues stay on top and block the face, and a solid that their chemical potentials favour is only noted. The precursor was also run by itself, on the steps that all its cycles on this face share, and once more with its metal's carbides, nitrides, oxides and phosphides free to grow and one atomic layer of the film within reach. Any carbon of its own can also become graphite, with no barrier, in a third such run, and in no other. In those three its own O, and its N except on a nitride, are crowded as its other fragments are. No other solid has a surface of its own, so the model can miss the growth of an oxide that ends a real window. The cycles ended sooner only where they repeated exactly, or were very slow to integrate. Any others are marked as still changing if their deposit varied by over 5% plus 0.005 atoms a nm² in the last 30, unless they swing. A swing's mean can depend on the time steps. The metal and each calculated compound of the film's two elements can grow, with no barrier to nucleation or to mixing, though a bare metal atom reaches a compound only through its pure solid, and one atomic layer of the earlier film can react in each cycle, or in the whole of a reactant's run by itself. Many windows rest on that depth. Si or B that nothing takes up stays adsorbed, so its dose limits itself by assumption. Bare foreign adatoms that are under 1e-20 a site name no solid, unless the face also holds islands of them, or bare carbon chains.", "crowding": "A fragment's binding weakens as in DFT's layers of it, or of one with the same two or more atoms other than H, and steeply beyond the densest, which a small cell can make too sharp for a large ligand. Any other, and NH3, is raised by the layer's spreading pressure times its van der Waals footprint, and if it's volatile by at most its binding. Any attraction in DFT's layers is left out, unless single atoms gather into islands. A gas with a calculated vapour pressure counts as volatile above 1e-4 Pa, a sharp switch that can itself start or stop the growth. Only this cycle's own layers lend their curves, so another cycle on this face may crowd the same fragment differently. A molecule that may lie on top of the layer takes almost no room, so one that evaporates slowly can pile up past a layer. A metal complex's saddle is raised as its reactants are, and any other by the mean of its two sides. There are no hydrogen bonds between unlike species, so NH3 and H2O are hindered too much. In 5678 of our rev-vdW-DF2 calculations of a fragment or a saddle in a layer of another, made after this rule was chosen, the mean rise was 0.52 eV, and 0.80 eV by this rule, whose mean error was 0.50 eV (77% of the rises' mean size). 40% of those layers were of O, CO, Cl or F, and 75% on pure metals. A full layer can jam, since a step's products need their whole size in it, which can give a false lack of growth. Growth can be very sensitive to those sizes: making one residue 7% smaller cut one cycle's a hundredfold, and giving fragments that differ only in H their own sizes, in place of one, moved some onsets by over 200 K, in several functionals alike. The model also assumes that H crowds only H, that bare metal atoms crowd only each other, that a co-reactant's own O, N, halogen, Si, B, Al or Zn species crowd only each other (but for O beside a halide or oxide precursor), and that all the rest crowd each other. In DFT's layers those groups do crowd each other. The assumption stands in for a real layer's defects and for reactions on top of it, so the groups' amounts can add up to more than a real face holds. One further run has a single group. Where a layer was calculated in two cells, and its lone fragment binds more strongly in the wider one than in the narrower, that gain is left out, as is any smaller repulsion."}, "checks_against_measurements": ["This model missed our pass mark against published processes (70% of each outcome right, and temperatures within 50 K, better than guessing their median and 75% in order). So did an earlier version, whose cases guided its changes. It ran at its own doses, on flat faces, and is fitted to no case, but wasn't built blind to any. Growth counted, self-limited or not, at any temperature that the paper tried, unless one foreign solid stayed favoured. The figures are rev-vdW-DF2's. Its new cases are too few for a pass. Of 6 processes that grew the metal, it grew it in 3, but all of those are just old cases with one more dose. In 6 that grew an oxide or a nitride, it grew no metal, but nothing else either. For 7 precursors, its temperatures of decomposition were a mean 219 K from the published ones (42% of the absolute temperature; +162 K with its sign), or 120 K (23%; +40 K) if their carbon can become graphite, against 85 K for guessing their median. Many of the published ones are only upper bounds, and one is disputed. On the old cases, which are no test of the changes, it grew the metal in 19 of the 24 that did (RPBE in 4, and rev-vdW-DF2 in 2 if every adsorbate crowds every other), and wrongly in 3 of the 11 that didn't. It was off by 78 K (16%; +58 K) in 18 lowest reported temperatures of growth, against 47 K for guessing, and by 267 K (50%; +255 K) in 8 of decomposition, or 126 K (24%; +37 K) with graphite, against 86 K. Temperatures outside 50 to 650 °C count as those ends, and without graphite 9 of the 15 precursors didn't decompose below 650 °C. Most of the processes that grew the metal burn the ligands of Ru, Rh or Ir, and none confirms the model's growth from a chloride, or of a silicide or an aluminide.", "The model also missed our pass mark on published processes for Co, Cu, Ni, Pt, W and four nitrides, with no silicide or aluminide among them. They were listed beforehand, but the model was then changed after runs on closely related cycles, and a few weren't calculated. In rev-vdW-DF2 it grew the metal in 13 of 15 that did (7 if every adsorbate crowds every other, and 4 in RPBE), though two of those were only a Cu precursor's own decomposition. The count stayed at 13 until more of nitrogen's steps were added, which made it 14, but that came after these results had been seen, so the gain is no test. It grew the metal in just 2 of 12 more that had been set aside as poorer tests. It grew a conducting nitride in 2 of 10 that did, and only from 450 °C. Of 28 that gave an oxide, another nitride or nothing, it wrongly grew the conductor in 11 (4 with that crowding), and nothing in 14. With O₂ or O₃ as the only co-reactant, all 12 processes of Co, Cu, Ni and W really gave oxides, but it gave the metal in 7. It was off by a mean 122 K (23% of the absolute temperature; +89 K with its sign) in 11 lowest reported temperatures of growth, most of all on the nitrides, against 79 K for guessing their median. In 11 temperatures of decomposition, many only bounds and none on Cu or Ni, it was off by 264 K (51%; +264 K), or 135 K (26%; +84 K) with graphite, against 66 K. Those figures count as 650 °C the 2 that didn't grow below that, and the 7 that didn't decompose (1 with graphite).", "Against the tabulated enthalpies of 26 whole reactions of 12 precursors (halides, carbonyls and RuO₄), for each molecule of precursor, the mean absolute error was 1.57 eV (47% of the mean size) in rev-vdW-DF2, 1.59 (47%) in r²SCAN+rVV10, 1.94 (57%) in optB88-vdW and 1.76 (52%) in RPBE. Every one was too far uphill in every method, so the methods' spread doesn't show this error. VASP repeated three of them in all but RPBE, and was a further 0.05 to 0.36 eV uphill (2% to 13% of the error). In rev-vdW-DF2, 93 differences between them of over 0.3 eV (5.1 on average) were 15% off, and 95% had the right sign. So rev-vdW-DF2 missed our pass mark (0.5 eV and 15%). For 3 that burn two precursors' ligands, the mean absolute error was 5.53 eV (8.9% of the mean size) in rev-vdW-DF2, 4.46 (7.1%) in r²SCAN+rVV10, 5.67 (9.1%) in optB88-vdW and 4.88 (7.8%) in RPBE. So rev-vdW-DF2 missed our pass mark (the same).", "Against 15 barriers of small molecules on Ru, Rh, Ir and NiAl, derived from measurements (three are those of functionals that match molecular beams, one of them RPBE), the mean absolute error was 0.41 eV (46% of the mean size) in rev-vdW-DF2, 0.50 (55%) in r²SCAN+rVV10, 0.35 (39%) in optB88-vdW and 0.16 (18%) in RPBE. On average rev-vdW-DF2 put the 7 from the gas 0.56 eV (77%) too low, the 5 splittings on the surface 0.29 eV (31%) too low and the 3 recombinations 0.28 eV (22%) too high. In rev-vdW-DF2, 29 differences between them of over 0.2 eV (0.87 on average) were 58% off, and 86% had the right sign. So rev-vdW-DF2 missed our pass mark (0.2 eV and 25%, with differences under 50% off and 85% right in sign). RPBE met it. Trends between faces are barely tested. No measured case had a halogen, a precursor or a large ligand, or was on Mo or a silicide.", "Against 9 binding energies of H, O and small molecules on Ru, Rh and Ir, derived from measurements, the mean absolute error was 0.33 eV (29% of the mean size) in rev-vdW-DF2, 0.49 (43%) in r²SCAN+rVV10, 0.33 (29%) in optB88-vdW and 0.29 (25%) in RPBE. In rev-vdW-DF2, all of them were too strong. RPBE's error is mostly that of NH₃ and two alkanes, which it binds too weakly or not at all. In rev-vdW-DF2, 7 differences between them of over 0.2 eV (0.61 on average) were 25% off, and 100% had the right sign. So rev-vdW-DF2 missed our pass mark (0.2 eV and 25%, with differences under 50% off and 85% right in sign). Trends between faces are barely tested. No measured case had a halogen, a precursor or a large ligand, or was on Mo or a compound."], "this_network": {"fragments": 109, "steps": {"with a saddle": 160, "with no saddle on their lowest proposed path": 1, "with an estimated top": 4, "dropped, since a fragment of theirs falls apart by itself": 1}, "layers": 19}, "how_steps_are_given": "Each functional's list is the reaction energy and the barrier (electronic, in eV), and log10 of the rate constant per second at 200, 300 and 400 °C. All are for the bare face, and count from reactants that lie apart, so crowding changes them. A rate is the constant times each reactant's coverage, and a landing's is for one site at its dose's pressure. The bonds and the prefactor are rev-vdW-DF2's, and the prefactor goes with the electronic barrier at 300 °C. The lists of fastest steps rank only scissions, chosen transfers and desorption, and not additions or most other reverse steps, which may be faster.", "cycle": {"simulation": "rev-vdW-DF2's at 400 °C", "outcome": "no growth of ZrSi2, with solid C favoured", "route": "A closed route for one unit of film, which doesn't run at any useful rate. It's pieced together from the commonest steps in any of that simulation's cycles, with a preference for taking up a co-reactant and for ordinary by-products.", "net": {"reaction": "ZrCp2Cl2(g) + 2 SiH3N(CH3)2(g) → ZrSi2(s) + 6 C2H4(g) + 2 HCN(g) + 2 HCl(g)", "electronic energy, and free energy at 200, 300 and 400 °C with each gas at 1 bar, in eV": {"rev-vdW-DF2": [8.33, 2.88, 1.81], "r²SCAN+rVV10": [9.12, 3.67, 2.61, 1.55], "optB88-vdW": [8.5, 3.05, 1.99, 0.93], "RPBE": [6.52, 1.08, 0.01, -1.04]}}, "doses": [{"dose": "ZrCp2Cl2", "sum": "ZrCp2Cl2(g) + 1/4 Zr(cyclo[CCHCHCHCH])* + 1/2 Si* → 1/4 ZrSi2(s) + Zr(cyclo[CCHCHCHCH])(Cp)* + 1/4 CCC* + 2 HCl(g) + 1/4 C2*", "steps": [{"step": "ZrCp2Cl2(g) → ZrCp2Cl2*", "rev-vdW-DF2": [-1.1, 0.0, 3.7, 3.6, 3.6], "r²SCAN+rVV10": [-1.09, 0.0, 3.7, 3.6, 3.6], "optB88-vdW": [-1.2, 0.0, 3.7, 3.6, 3.6], "RPBE": [-10.2, -8.6, -7.4]}, {"step": "ZrCp2Cl2* → ZrCp2Cl* + Cl*", "note": "Its top is the highest of several saddles.", "rev-vdW-DF2": [-0.37, 0.3, 9.5, 10.0, 10.4], "r²SCAN+rVV10": [-0.43, 0.34, 9.1, 9.7, 10.2], "optB88-vdW": [-0.28, 0.33, 9.2, 9.8, 10.2], "RPBE": [-0.51, 0.45, 7.9, 8.7, 9.3], "bonds_at_the_saddle": "Zr–Cl 3.29 Å", "log10_prefactor": 12.7}, {"step": "ZrCp2Cl* → ZrCp2* + Cl*", "rev-vdW-DF2": [-0.44, 0.71, 5.2, 6.5, 7.5], "r²SCAN+rVV10": [-0.53, 4.7, 6.1, 7.1], "optB88-vdW": [-0.32, 0.73, 5.0, 6.3, 7.3], "RPBE": [-0.3, 0.81, 4.2, 5.7, 6.8], "bonds_at_the_saddle": "Zr–Cl 3.22 Å", "log10_prefactor": 12.8}, {"step": "ZrCp2* → Zr(cyclo[CCHCHCHCH])(Cp)* + H*", "rev-vdW-DF2": [-1.19, 0.47, 9.4, 10.1, 10.5], "r²SCAN+rVV10": [-1.29, 0.5, 9.1, 9.8, 10.3], "optB88-vdW": [-1.15, 0.48, 9.3, 9.9, 10.4], "RPBE": [-0.99, 0.52, 8.9, 9.6, 10.2], "bonds_at_the_saddle": "C–H 1.89 Å", "log10_prefactor": 14.2}, {"step": "Zr(cyclo[CCHCHCHCH])* → Zr* + cyclo[CCHCHCHCH]*", "times": "1/4", "rev-vdW-DF2": [0.97, 2.36, -11.2, -6.8, -3.8], "r²SCAN+rVV10": [1.06, 2.5, -12.7, -8.1, -4.8], "optB88-vdW": [0.95, 2.29, -10.5, -6.3, -3.3], "RPBE": [1.01, 2.18, -9.3, -5.3, -2.5], "bonds_at_the_saddle": "Zr–C 2.67 Å", "log10_prefactor": 13.9}, {"step": "cyclo[CCHCHCHCH]* → CHCHCHCHC*", "times": "1/4", "rev-vdW-DF2": [0.36, 0.97, 4.4, 6.0, 7.2], "r²SCAN+rVV10": [0.25, 1.01, 4.0, 5.7, 6.9], "optB88-vdW": [0.32, 0.98, 4.3, 6.0, 7.1], "RPBE": [0.28, 1.07, 3.3, 5.1, 6.5], "bonds_at_the_saddle": "C–C 2.09 Å", "log10_prefactor": 14.6}, {"step": "CHCHCHCHC* → CHCHC* + C2H2*", "times": "1/4", "rev-vdW-DF2": [-0.56, 0.67, 5.6, 6.8, 7.6], "r²SCAN+rVV10": [-0.6, 0.74, 4.9, 6.1, 7.0], "optB88-vdW": [-0.51, 4.7, 6.0, 6.9], "RPBE": [-0.32, 1.0, 2.1, 3.9, 5.1], "bonds_at_the_saddle": "C–C 1.97 Å", "log10_prefactor": 12.7}, {"step": "CHCHC* → CHCC* + H*", "times": "1/4", "rev-vdW-DF2": [0.22, 1.46, -0.6, 1.8, 3.6], "r²SCAN+rVV10": [0.15, 1.52, -1.3, 1.2, 3.1], "optB88-vdW": [0.23, 1.52, -1.3, 1.3, 3.1], "RPBE": [0.3, 1.57, -1.9, 0.8, 2.7], "bonds_at_the_saddle": "C–H 1.38 Å", "log10_prefactor": 14.6}, {"step": "CHCC* → CCC* + H*", "times": "1/4", "rev-vdW-DF2": [0.41, 1.41, -0.7, 1.7, 3.4], "r²SCAN+rVV10": [0.39, 1.49, -1.5, 1.1, 2.9], "optB88-vdW": [0.4, 1.45, -1.1, 1.4, 3.2], "RPBE": [0.48, 1.47, -1.3, 1.2, 3.0], "bonds_at_the_saddle": "C–H 1.51 Å", "log10_prefactor": 14.1}, {"step": "C2H2* → CHC* + H*", "times": "1/4", "rev-vdW-DF2": [0.2, 0.86, 5.6, 6.9, 7.9], "r²SCAN+rVV10": [0.22, 1.01, 4.0, 5.6, 6.8], "optB88-vdW": [0.19, 0.92, 4.9, 6.4, 7.4], "RPBE": [0.35, 0.99, 4.2, 5.8, 6.9], "bonds_at_the_saddle": "C–H 1.53 Å", "log10_prefactor": 14.5}, {"step": "CHC* → C2* + H*", "times": "1/4", "rev-vdW-DF2": [-0.05, 1.24, 1.3, 3.4, 4.9], "r²SCAN+rVV10": [-0.19, 1.27, 1.0, 3.1, 4.7], "optB88-vdW": [-0.07, 1.27, 1.1, 3.2, 4.7], "RPBE": [0.05, 1.32, 0.4, 2.7, 4.3], "bonds_at_the_saddle": "C–H 1.63 Å", "log10_prefactor": 14.3}, {"step": "Cl* + H* → HCl*", "times": "2", "rev-vdW-DF2": [2.0, 2.05, -7.4, -3.5, -0.8], "r²SCAN+rVV10": [2.19, 2.24, -9.5, -5.3, -2.3], "optB88-vdW": [1.99, 2.03, -7.3, -3.4, -0.7], "RPBE": [1.85, 1.85, -5.8, -2.2, 0.3], "bonds_at_the_saddle": "Cl–H 1.30 Å", "log10_prefactor": 14.5}, {"step": "HCl* → HCl(g)", "times": "2", "rev-vdW-DF2": [0.23, 0.23, 12.6, 12.9, 13.1], "r²SCAN+rVV10": [0.24, 0.24, 12.5, 12.8, 13.0], "optB88-vdW": [0.25, 0.25, 12.5, 12.8, 13.0], "RPBE": [-0.18, 0.0, 13.0, 13.1, 13.1], "log10_prefactor": 15.0}, {"step": "Zr* → Zr(s)", "times": "1/4", "reaction_energy_eV": {"rev-vdW-DF2": 0.42, "r²SCAN+rVV10": 0.54, "optB88-vdW": 0.37, "RPBE": 0.44}}, {"step": "1/2 Zr(s) + Si* → 1/2 ZrSi2(s)", "times": "1/2", "reaction_energy_eV": {"rev-vdW-DF2": -0.78, "r²SCAN+rVV10": -0.8, "optB88-vdW": -0.73, "RPBE": -0.72}}]}, {"dose": "SiH3N(CH3)2", "sum": "Zr(cyclo[CCHCHCHCH])(Cp)* + 2 SiH3N(CH3)2(g) + 1/4 CCC* + 1/4 C2* → 3/4 ZrSi2(s) + 1/4 Zr(cyclo[CCHCHCHCH])* + 6 C2H4(g) + 2 HCN(g) + 1/2 Si*", "steps": [{"step": "Zr(cyclo[CCHCHCHCH])(Cp)* → Zr(Cp)* + cyclo[CCHCHCHCH]*", "rev-vdW-DF2": [0.41, 1.82, -5.8, -2.5, -0.1], "r²SCAN+rVV10": [0.53, 1.96, -7.3, -3.7, -1.1], "optB88-vdW": [0.47, 1.82, -5.8, -2.5, -0.1], "RPBE": [0.42, 1.8, -5.6, -2.3, 0.0], "bonds_at_the_saddle": "Zr–C 3.09 Å", "log10_prefactor": 13.5}, {"step": "Zr(Cp)* → Zr(cyclo[CCHCHCHCH])* + H*", "rev-vdW-DF2": [0.34, 1.77, -5.3, -2.3, -0.1], "r²SCAN+rVV10": [0.32, 1.88, -6.6, -3.3, -1.0], "optB88-vdW": [0.43, 1.83, -6.0, -2.9, -0.6], "RPBE": [0.74, 2.05, -8.4, -4.8, -2.3], "bonds_at_the_saddle": "C–H 2.03 Å", "log10_prefactor": 13.2}, {"step": "Zr(cyclo[CCHCHCHCH])* → Zr* + cyclo[CCHCHCHCH]*", "times": "3/4", "values": "as above"}, {"step": "SiH3N(CH3)2(g) → SiH3N(CH3)2*", "times": "2", "rev-vdW-DF2": [-1.38, 0.0, 5.0, 4.9, 4.9], "r²SCAN+rVV10": [-1.54, 0.0, 5.0, 4.9, 4.9], "optB88-vdW": [-1.26, 0.0, 5.0, 4.9, 4.9], "RPBE": [-0.08, 0.0, -1.1, -1.1, -1.0]}, {"step": "SiH3N(CH3)2* → SiH2N(CH3)2* + H*", "times": "2", "rev-vdW-DF2": [-0.53, 0.21, 11.4, 11.7, 12.0], "r²SCAN+rVV10": [-0.58, 0.32, 10.2, 10.8, 11.1], "optB88-vdW": [-0.63, 0.25, 11.0, 11.4, 11.6], "RPBE": [-0.9, 0.23, 11.2, 11.5, 11.8], "bonds_at_the_saddle": "Si–H 1.73 Å", "log10_prefactor": 13.6}, {"step": "SiH2N(CH3)2* → SiHN(CH3)2* + H*", "times": "2", "rev-vdW-DF2": [-0.31, 0.45, 8.9, 9.6, 10.1], "r²SCAN+rVV10": [-0.4, 0.47, 8.7, 9.5, 10.0], "optB88-vdW": [-0.2, 0.57, 7.7, 8.6, 9.3], "RPBE": [-0.35, 0.44, 9.0, 9.7, 10.2], "bonds_at_the_saddle": "Si–H 2.17 Å", "log10_prefactor": 13.6}, {"step": "cyclo[CCHCHCHCH]* → CHCHCHCHC*", "times": "7/4", "values": "as above"}, {"step": "SiHN(CH3)2* → SiN(CH3)2* + H*", "times": "2", "rev-vdW-DF2": [-0.66, 0.26, 11.3, 11.7, 12.0], "r²SCAN+rVV10": [-0.71, 0.27, 11.2, 11.6, 11.9], "optB88-vdW": [-0.59, 0.3, 10.9, 11.3, 11.7], "RPBE": [-0.68, 0.24, 11.5, 11.9, 12.2], "bonds_at_the_saddle": "Si–H 2.05 Å", "log10_prefactor": 14.0}, {"step": "SiN(CH3)2* → N(CH3)2* + Si*", "times": "2", "rev-vdW-DF2": [-0.39, 0.91, 1.9, 3.6, 4.7], "r²SCAN+rVV10": [-0.39, 1.03, 0.7, 2.5, 3.9], "optB88-vdW": [-0.42, 0.93, 1.7, 3.4, 4.6], "RPBE": [0.05, 1.19, -1.0, 1.2, 2.7], "bonds_at_the_saddle": "N–Si 2.31 Å", "log10_prefactor": 11.6}, {"step": "CHCHCHCHC* → CHCHC* + C2H2*", "times": "7/4", "values": "as above"}, {"step": "N(CH3)2* → CH3NCH2* + H*", "times": "2", "rev-vdW-DF2": [0.3, 1.29, 1.1, 3.2, 4.7], "r²SCAN+rVV10": [0.22, 1.4, 0.0, 2.3, 3.9], "optB88-vdW": [0.32, 1.35, 0.4, 2.6, 4.2], "RPBE": [0.37, 1.42, -0.3, 2.0, 3.7], "bonds_at_the_saddle": "C–H 1.78 Å", "log10_prefactor": 14.5}, {"step": "CH3NCH2* → CH3NCH* + H*", "times": "2", "rev-vdW-DF2": [-0.29, 0.74, 7.1, 8.2, 9.0], "r²SCAN+rVV10": [-0.29, 0.88, 5.6, 7.0, 8.0], "optB88-vdW": [-0.3, 0.82, 6.2, 7.5, 8.4], "RPBE": [-0.37, 0.88, 5.7, 7.0, 8.0], "bonds_at_the_saddle": "C–H 1.59 Å", "log10_prefactor": 14.7}, {"step": "CH3NCH* → CH3N* + CH*", "times": "2", "rev-vdW-DF2": [-1.04, 0.9, 3.8, 5.3, 6.4], "r²SCAN+rVV10": [-1.12, 1.01, 2.5, 4.3, 5.6], "optB88-vdW": [-1.05, 0.91, 3.7, 5.2, 6.4], "RPBE": [-0.81, 1.13, 1.3, 3.3, 4.7], "bonds_at_the_saddle": "C–N 1.95 Å", "log10_prefactor": 13.2}, {"step": "CHCHC* → CHCC* + H*", "times": "7/4", "values": "as above"}, {"step": "CHCC* → CCC* + H*", "times": "7/4", "values": "as above"}, {"step": "CCC* → C2* + C*", "times": "2", "rev-vdW-DF2": [-0.04, 1.38, -1.0, 1.5, 3.3], "r²SCAN+rVV10": [-0.2, 1.51, -2.3, 0.4, 2.3], "optB88-vdW": [-0.09, 1.35, -0.6, 1.8, 3.5], "RPBE": [0.04, 1.48, -2.0, 0.7, 2.6], "bonds_at_the_saddle": "C–C 1.91 Å", "log10_prefactor": 13.7}, {"step": "CH3N* → CH2N* + H*", "times": "2", "rev-vdW-DF2": [0.21, 0.86, 5.0, 6.3, 7.3], "r²SCAN+rVV10": [0.21, 0.91, 4.4, 5.9, 6.9], "optB88-vdW": [0.27, 0.93, 4.2, 5.7, 6.7], "RPBE": [0.37, 1.01, 3.4, 5.0, 6.2], "bonds_at_the_saddle": "C–H 1.63 Å", "log10_prefactor": 13.9}, {"step": "CH2N* → HCN* + H*", "times": "2", "rev-vdW-DF2": [0.22, 1.17, 1.8, 3.8, 5.1], "r²SCAN+rVV10": [0.09, 1.14, 2.1, 4.0, 5.3], "optB88-vdW": [0.2, 1.18, 1.6, 3.6, 5.0], "RPBE": [0.31, 1.27, 0.8, 2.9, 4.4], "bonds_at_the_saddle": "C–H 1.67 Å", "log10_prefactor": 14.0}, {"step": "HCN* → HCN(g)", "times": "2", "rev-vdW-DF2": [1.81, 1.81, -1.5, 1.7, 4.0], "r²SCAN+rVV10": [1.93, 1.93, -2.8, 0.7, 3.1], "optB88-vdW": [1.79, 1.79, -1.3, 1.9, 4.1], "RPBE": [0.95, 0.95, 7.6, 9.3, 10.4], "log10_prefactor": 17.7}, {"step": "C2* + H* → CHC*", "times": "9/4", "rev-vdW-DF2": [0.05, 1.29, -0.3, 2.0, 3.6], "r²SCAN+rVV10": [0.19, 1.46, -2.1, 0.6, 2.4], "optB88-vdW": [0.07, 1.34, -0.8, 1.6, 3.3], "RPBE": [-0.05, 1.27, -0.1, 2.2, 3.8], "bonds_at_the_saddle": "C–H 1.63 Å", "log10_prefactor": 13.4}, {"step": "CHC* + H* → C2H2*", "times": "9/4", "rev-vdW-DF2": [-0.2, 0.66, 6.2, 7.4, 8.2], "r²SCAN+rVV10": [-0.22, 0.8, 4.8, 6.2, 7.2], "optB88-vdW": [-0.19, 0.73, 5.4, 6.7, 7.7], "RPBE": [-0.35, 0.64, 6.4, 7.5, 8.3], "bonds_at_the_saddle": "C–H 1.53 Å", "log10_prefactor": 13.2}, {"step": "C2H2* + H* → CH2CH*", "times": "4", "rev-vdW-DF2": [-0.07, 0.8, 5.0, 6.4, 7.4], "r²SCAN+rVV10": [0.02, 0.98, 3.1, 4.9, 6.1], "optB88-vdW": [-0.11, 0.84, 4.6, 6.1, 7.1], "RPBE": [-0.15, 0.86, 4.4, 5.9, 7.0], "bonds_at_the_saddle": "C–H 1.58 Å", "log10_prefactor": 13.5}, {"step": "CH2CH* + H* → C2H4*", "times": "4", "rev-vdW-DF2": [0.32, 1.2, 0.5, 2.6, 4.1], "r²SCAN+rVV10": [0.31, 1.27, -0.3, 1.9, 3.5], "optB88-vdW": [0.35, 1.28, -0.3, 1.9, 3.5], "RPBE": [0.27, 1.26, -0.1, 2.1, 3.6], "bonds_at_the_saddle": "C–H 1.73 Å", "log10_prefactor": 13.1}, {"step": "C* + H* → CH*", "times": "2", "rev-vdW-DF2": [-0.1, 1.52, -2.8, 0.0, 2.0], "r²SCAN+rVV10": [-0.07, 1.66, -4.2, -1.2, 1.0], "optB88-vdW": [-0.06, 1.54, -3.0, -0.1, 1.8], "RPBE": [-0.19, 1.47, -2.2, 0.5, 2.4], "bonds_at_the_saddle": "C–H 1.68 Å", "log10_prefactor": 13.4}, {"step": "CH* + H* → CH2*", "times": "4", "rev-vdW-DF2": [0.38, 1.14, 1.2, 3.3, 4.8], "r²SCAN+rVV10": [0.44, 1.33, -0.8, 1.6, 3.4], "optB88-vdW": [0.32, 1.15, 1.1, 3.2, 4.7], "RPBE": [0.29, 1.17, 0.9, 3.0, 4.5], "bonds_at_the_saddle": "C–H 1.63 Å", "log10_prefactor": 13.3}, {"step": "2 CH2* → C2H4*", "times": "2", "rev-vdW-DF2": [0.09, 0.79, 3.7, 5.2, 6.3], "r²SCAN+rVV10": [0.14, 0.91, 2.4, 4.1, 5.3], "optB88-vdW": [0.16, 0.86, 2.9, 4.5, 5.7], "RPBE": [0.08, 0.9, 2.5, 4.2, 5.4], "bonds_at_the_saddle": "C–C 2.06 Å", "log10_prefactor": 12.1}, {"step": "C2H4* → C2H4(g)", "times": "6", "rev-vdW-DF2": [1.25, 1.25, 4.0, 6.3, 7.8], "r²SCAN+rVV10": [1.45, 1.45, 1.9, 4.5, 6.3], "optB88-vdW": [1.18, 1.18, 4.9, 7.0, 8.4], "RPBE": [0.53, 0.53, 11.8, 12.7, 13.1], "log10_prefactor": 17.3}, {"step": "Zr* → Zr(s)", "times": "3/4", "values": "as above"}, {"step": "1/2 Zr(s) + Si* → 1/2 ZrSi2(s)", "times": "3/2", "values": "as above"}]}]}, "competing_reactions": {"fastest_steps_of_each_reactant_and_ligand": {"ZrCp2Cl2*": [{"step": "ZrCp2Cl2* → ZrCp2Cl* + Cl*", "values": "as above"}, {"step": "ZrCp2Cl2* → ZrCp2Cl2(g)", "rev-vdW-DF2": [1.1, 1.1, 7.1, 9.0, 10.2], "r²SCAN+rVV10": [1.09, 1.09, 7.1, 9.0, 10.3], "optB88-vdW": [1.2, 1.2, 6.0, 8.0, 9.4], "RPBE": [0.0, 13.0, 13.1, 13.1], "log10_prefactor": 18.6}, {"step": "ZrCp2Cl2* + Si* → ZrCp2Cl* + SiCl*", "rev-vdW-DF2": [0.03, 4.3, 5.7, 6.7], "r²SCAN+rVV10": [0.0, 0.72, 4.7, 6.1, 7.0], "optB88-vdW": [0.16, 0.79, 4.0, 5.4, 6.5], "RPBE": [-0.36, 0.5, 7.0, 8.0, 8.7], "bonds_at_the_saddle": "Zr–Cl 3.06 Å, Cl–Si 2.27 Å", "log10_prefactor": 12.4}], "SiH3N(CH3)2*": [{"step": "SiH3N(CH3)2* → SiH2N(CH3)2* + H*", "values": "as above"}, {"step": "SiH3N(CH3)2* → N(CH3)2* + SiH3*", "note": "Its top isn't a converged saddle, but is held where a learned potential's was.", "rev-vdW-DF2": [-0.92, 0.45, 8.5, 9.4, 10.0], "r²SCAN+rVV10": [-0.93, 0.55, 7.4, 8.5, 9.2], "optB88-vdW": [-0.99, 0.38, 9.2, 9.9, 10.5], "RPBE": [-1.0, 0.41, 9.0, 9.8, 10.3], "log10_prefactor": 13.3}, {"step": "SiH3N(CH3)2* → SiH3N(CH3)2(g)", "rev-vdW-DF2": [1.38, 1.38, 5.2, 7.6, 9.3], "r²SCAN+rVV10": [1.54, 1.54, 3.4, 6.2, 8.1], "optB88-vdW": [1.26, 1.26, 6.4, 8.7, 10.2], "RPBE": [0.08, 0.08, 13.0, 13.1, 13.1], "log10_prefactor": 19.7}], "(Cp)*": [{"step": "(Cp)* → cyclo[CCHCHCHCH]* + H*", "rev-vdW-DF2": [-0.56, 1.07, 3.6, 5.3, 6.5], "r²SCAN+rVV10": [-0.57, 1.17, 2.5, 4.4, 5.7], "optB88-vdW": [-0.52, 1.09, 3.3, 5.1, 6.3], "RPBE": [-0.41, 0.96, 4.7, 6.2, 7.3], "bonds_at_the_saddle": "C–H 1.67 Å", "log10_prefactor": 14.7}]}, "the_precursor_alone": {"about": "One dose and purge of the precursor on the clean face at 400 °C, in rev-vdW-DF2's simulation.", "gases_given_off_less_taken_up_per_nm2": {"H2(g)": 4.4, "ZrCp2Cl2(g)": -1.6, "ZrCl4(g)": 0.77}, "left_on_each_nm2": {"Si*": 5.0, "CCC*": 2.1, "CHCC*": 0.54, "Zr(cyclo[CCHCHCHCH])(Cp)*": 0.44, "Zr(cyclo[CCHCHCHCH])*": 0.31, "cyclo[CCCHCHCH]*": 0.17}, "one_of_its_routes": "ZrCp2Cl2(g) → 1/2 Zr(cyclo[CCHCHCHCH])(Cp)* + 1/2 ZrCl4(g) + cyclo[CCCHCHCH]* + 5/4 H2(g)", "steps": [{"step": "ZrCp2Cl2(g) → ZrCp2Cl2*", "values": "as above"}, {"step": "ZrCp2Cl2* → ZrCp2Cl* + Cl*", "values": "as above"}, {"step": "ZrCp2Cl* → ZrCp2* + Cl*", "values": "as above"}, {"step": "ZrCp2* → Zr(cyclo[CCHCHCHCH])(Cp)* + H*", "values": "as above"}, {"step": "Zr(cyclo[CCHCHCHCH])(Cp)* → Zr(Cp)* + cyclo[CCHCHCHCH]*", "times": "1/2", "values": "as above"}, {"step": "Zr(Cp)* + Cl* → ZrCpCl*", "times": "1/2", "rev-vdW-DF2": [0.16, 0.84, 3.7, 5.3, 6.4], "r²SCAN+rVV10": [0.2, 0.9, 3.1, 4.8, 5.9], "optB88-vdW": [0.13, 0.8, 4.2, 5.7, 6.7], "RPBE": [0.24, 0.7, 5.2, 6.5, 7.4], "bonds_at_the_saddle": "Zr–Cl 3.35 Å", "log10_prefactor": 12.7}, {"step": "ZrCpCl* → ZrCl* + (Cp)*", "times": "1/2", "note": "Its top is the highest of several saddles.", "rev-vdW-DF2": [1.06, 1.75, -4.3, -1.1, 1.1], "r²SCAN+rVV10": [1.1, 1.87, -5.6, -2.2, 0.2], "optB88-vdW": [1.05, 1.71, -3.9, -0.8, 1.4], "RPBE": [1.04, 1.67, -3.5, -0.4, 1.7], "bonds_at_the_saddle": "Zr–C 2.59 Å", "log10_prefactor": 14.3}, {"step": "(Cp)* → cyclo[CCHCHCHCH]* + H*", "times": "1/2", "values": "as above"}, {"step": "cyclo[CCHCHCHCH]* → cyclo[CCCHCHCH]* + H*", "rev-vdW-DF2": [-0.29, 0.83, 6.5, 7.7, 8.6], "r²SCAN+rVV10": [-0.38, 0.84, 6.4, 7.7, 8.5], "optB88-vdW": [-0.27, 0.92, 5.5, 6.9, 7.9], "RPBE": [-0.27, 0.87, 6.1, 7.4, 8.3], "bonds_at_the_saddle": "C–H 1.52 Å", "log10_prefactor": 15.0}, {"step": "ZrCl* + Cl* → ZrCl2*", "times": "1/2", "rev-vdW-DF2": [-0.06, 0.8, 4.3, 5.8, 6.8], "r²SCAN+rVV10": [-0.02, 0.86, 3.7, 5.2, 6.4], "optB88-vdW": [-0.09, 4.8, 6.1, 7.2], "RPBE": [-0.01, 0.59, 6.5, 7.6, 8.4], "bonds_at_the_saddle": "Zr–Cl 3.57 Å", "log10_prefactor": 12.8}, {"step": "ZrCl2* + Cl* → ZrCl3*", "times": "1/2", "rev-vdW-DF2": [0.0, 0.9, 3.4, 5.0, 6.2], "r²SCAN+rVV10": [0.05, 1.07, 1.5, 3.5, 4.9], "optB88-vdW": [-0.07, 0.87, 3.6, 5.2, 6.4], "RPBE": [0.04, 0.98, 2.5, 4.3, 5.6], "bonds_at_the_saddle": "Zr–Cl 3.36 Å", "log10_prefactor": 12.9}, {"step": "ZrCl3* + Cl* → ZrCl4*", "times": "1/2", "rev-vdW-DF2": [0.67, 0.88, 3.5, 5.2, 6.3], "r²SCAN+rVV10": [0.8, 0.85, 3.9, 5.5, 6.6], "optB88-vdW": [0.62, 0.77, 4.7, 6.1, 7.1], "RPBE": [0.74, 0.74, 4.6, 6.1, 7.1], "bonds_at_the_saddle": "Zr–Cl 3.19 Å", "log10_prefactor": 12.9}, {"step": "ZrCl4* → ZrCl4(g)", "times": "1/2", "rev-vdW-DF2": [1.64, 1.64, 0.9, 3.8, 5.8], "r²SCAN+rVV10": [1.64, 1.64, 1.0, 3.8, 5.8], "optB88-vdW": [1.61, 1.61, 1.2, 4.0, 6.0], "RPBE": [-0.02, 0.0, 13.0, 13.1, 13.1], "log10_prefactor": 18.2}, {"step": "2 H* → H2*", "times": "5/4", "rev-vdW-DF2": [0.97, 1.3, 0.1, 2.5, 4.1], "r²SCAN+rVV10": [1.15, 1.46, -1.6, 1.0, 2.9], "optB88-vdW": [0.96, 1.33, -0.2, 2.1, 3.8], "RPBE": [0.93, 1.29, 0.2, 2.5, 4.1], "bonds_at_the_saddle": "H–H 1.20 Å", "log10_prefactor": 13.8}, {"step": "H2* → H2(g)", "times": "5/4", "rev-vdW-DF2": [0.14, 0.14, 13.0, 13.1, 13.1], "r²SCAN+rVV10": [0.17, 0.17, 13.0, 13.1, 13.1], "optB88-vdW": [0.11, 0.11, 13.0, 13.1, 13.1], "RPBE": [-0.06, 0.0, 13.0, 13.1, 13.1], "log10_prefactor": 14.3}]}, "by_thermodynamics": {"about": "Each reactant's most favourable overall reaction by itself or with the film, whatever its rate, among the calculated solids and this network's gases, by rev-vdW-DF2's free energy at 300 °C.", "ZrCp2Cl2": {"reaction": "21/2 ZrSi2(s) + ZrCp2Cl2(g) → 11 ZrSi(s) + 10 SiC(s) + 1/2 ZrCl4(g) + 5 H2(g)", "electronic energy, and free energy at 200, 300 and 400 °C with each gas at 1 bar, in eV": {"rev-vdW-DF2": [-4.36, -7.23, -7.6, -7.96], "r²SCAN+rVV10": [-5.85, -8.72, -9.09, -9.45], "optB88-vdW": [-5.26, -8.13, -8.5, -8.87], "RPBE": [-2.03, -4.9, -5.27, -5.64]}, "agreement": "The functionals agree on the sign at 300 °C, where they differ by up to 3.82 eV, or 50% of its mean size."}, "SiH3N(CH3)2": {"reaction": "7/11 ZrSi2(s) + SiH3N(CH3)2(g) → 1/11 Si3N4(s) + 2 SiC(s) + 7/11 ZrN(s) + 9/2 H2(g)", "electronic energy, and free energy at 200, 300 and 400 °C with each gas at 1 bar, in eV": {"rev-vdW-DF2": [-2.01, -4.29, -4.62, -4.96], "r²SCAN+rVV10": [-2.11, -4.39, -4.72, -5.06], "optB88-vdW": [-2.2, -4.49, -4.81, -5.15], "RPBE": [-0.78, -3.07, -3.39, -3.73]}, "agreement": "The functionals agree on the sign at 300 °C, where they differ by up to 1.42 eV, or 32% of its mean size."}}, "decomposition_in_the_gas": {"method": "Single points in Gaussian bases in our DFT code, on PBE0-D3(BJ) structures, for the single steps that a search with the learned potential OrbMol-v2 found likeliest. Saddles have transition-state theory's rates, and bonds that break without one a ceiling, from rejoining at every collision. The rates are for 10 Pa of the vapour in 100 Pa of N2, and are forward ones alone, so less is lost where the products rejoin. Surfaces, chains and routes of several steps aren't counted, and can be far faster. Against 5 measured rates of silanes' and aluminium alkyls' eliminations at high pressure, the rates were off by a mean factor of 18.1 in ωB97M-V, 19.8 in PBE0-D3(BJ) and 86.0 in r²SCAN-D4. As free-energy barriers, in ωB97M-V, 8 differences between them of over 0.2 eV (0.68 on average) were 29% off, and 100% had the right sign. So ωB97M-V missed our pass mark (tenfold, with differences under 50% off and 85% right in sign). No transition metal's rate was checked, nor the slowing at low pressure. These rates aren't in the simulation.", "ZrCp2Cl2": {"fastest_at_400_°C": "ZrCp2Cl2 → ZrCpCl2 + Cp", "log10 of a ceiling on the calculated channels' forward rate per second at 200, 300 and 400 °C": {"ωB97M-V": [-19.7, -12.6, -7.7], "PBE0-D3(BJ)": [-18.7, -11.8, -7.0], "r²SCAN-D4": [-17.4, -10.7, -6.1], "ωB97M(2)": [-21.2, -13.9, -8.8]}}, "SiH3N(CH3)2": {"fastest_at_400_°C": "SiH3N(CH3)2 → SiHN(CH3)2 + H2", "log10 of the calculated channels' forward rate per second at 200, 300 and 400 °C": {"ωB97M-V": [-14.8, -9.8, -6.3], "PBE0-D3(BJ)": [-13.4, -8.7, -5.3], "r²SCAN-D4": [-12.9, -8.3, -4.9], "ωB97M(2)": [-15.8, -10.6, -7.0], "CCSD(T)": [-15.0, -10.0, -6.5]}}}}, "simulated_growth": {"about": "Simulated every 25 °C. Growth is the metal's atoms a nm² in the last cycle, and counts from 0.15. It's unlimited, as in chemical vapour deposition, if it's over 30 or if a dose of the precursor by itself still deposits over a quarter as much after 200 to 1,900 s of it, on the shared steps, which lack any traps or routes that this cycle's add. That deposit may then still be changing, by tenfold or more. What one reactant deposits otherwise is named at about that share, and etching is a net loss of the metal. Such rates assume an endless supply of gas. Self-limited growth needn't be saturated, since the cycle may clear the residues that stop a reactant by itself. A window is where growth is self-limited, the metal's share of the deposit is within 9 at.% of the film's, the precursor doesn't go on depositing with its residues, and no foreign solid is named. One is named only if it's favoured at the end of every dose (in unlimited growth, of the precursor's), among the elements and the incomplete set of compounds, nearly all binary, that were calculated. The face also has to hold over one atom a nm² of each of its foreign elements, even if only in whole ligands, so a solid may be favoured within a window too. Of several, the one that gains most for each of its atoms is named, though another may be more stable. All four functionals put every checked deposition from a halide, a carbonyl or RuO4 too far uphill, by about half of its enthalpy's mean size, so a lack of growth, or etching, may be false even where they agree.", "doubt": "The precursor's carbon has no sink in the model's main runs, so any that stays shuts the face, and limits the growth by assumption. A lack of deposition by the precursor alone, or a window's upper end, is therefore no sign that it's stable. In the other limit, if its carbon can also become graphite with no barrier, which may be too easy, the precursor alone first goes on depositing at 400 °C in rev-vdW-DF2. Only bare C atoms and chains become graphite, so any other fragments can jam the face, and delay that by over 100 K.", "rev-vdW-DF2": {"outcomes": {"50 to 100 °C": "no growth of ZrSi2, with solid Si3N4 favoured", "125 to 250 °C": "no growth of ZrSi2, with solid SiC favoured", "275 to 375 °C": "no growth of ZrSi2, with solid Si3N4 favoured", "400 to 450 °C": "no growth of ZrSi2, with solid C favoured", "475 to 650 °C": "no growth of ZrSi2, with solid SiC favoured"}, "°C": [100, 150, 200, 250, 300, 350, 400], "Zr in a cycle": [0, 0, 0, 0, 0, 0, 0], "Si in a cycle": [0, 0, 0, 0, 0, 0, 0], "Zr from the precursor alone, with no sink for its carbon": [0, 0, 0, 0, 0, 0, 0], "Zr from the precursor alone, if its residues can form solids, and its carbon graphite, with no barrier": [0, 0, 0, 0, 0, 0.028, 0.3], "C left in broken ligands by its first dose": [4.8, 4.8, 4.9, 4.9, 5.0, 6.5, 13], "at_400_°C_where_the_cycles_give_no_growth": {"left_on_each_nm2": {"Si*": 15, "CCC*": 4.0, "N*": 1.2, "Zr(cyclo[CCHCHCHCH])*": 0.33}, "most_limiting_step": "None was confirmed. Making Zr(cyclo[CCHCHCHCH])* → Zr* + cyclo[CCHCHCHCH]* ten times faster both ways raises the growth a few cycles later from 0.0012 to 0.0069, the most of 16 tried that pile up no residue, but that gain fades. Over the last 20 of 200 more cycles the mean growth is 0.001 with that haste, and 0.00079 without. No other step was followed so long."}}, "r²SCAN+rVV10": {"outcomes": {"50 to 150 °C": "no growth of ZrSi2, with solid Si3N4 favoured", "175 to 325 °C": "no growth of ZrSi2, with solid SiC favoured", "350 to 425 °C": "no growth of ZrSi2, with solid Si3N4 favoured", "450 to 475 °C": "no growth of ZrSi2, with solid C favoured", "500 °C": "no growth of ZrSi2, with solid SiC favoured", "525 to 650 °C": "no growth of ZrSi2, with solid Si3N4 favoured"}, "°C": [100, 150, 200, 250, 300, 350, 400], "Zr in a cycle": [0, 0, 0, 0, 0, 0, 0], "Si in a cycle": [0, 0, 0, 0, 0, 0, 0], "Zr from the precursor alone, with no sink for its carbon": [0, 0, 0, 0, 0, 0, 0], "Zr from the precursor alone, if its residues can form solids, and its carbon graphite, with no barrier": [0, 0, 0, 0, 0, 0, 0.027], "C left in broken ligands by its first dose": [4.7, 4.8, 4.8, 4.8, 4.9, 4.9, 6.5], "at_400_°C_where_the_cycles_give_no_growth": {"left_on_each_nm2": {"Si*": 13, "N*": 3.7, "CCC*": 3.5, "C2*": 1.4}, "most_limiting_step": "Zr(cyclo[CCHCHCHCH])* → Zr* + cyclo[CCHCHCHCH]*, in the dose and purge of SiH3N(CH3)2. Its barrier on the bare face is 2.50 eV. Made ten times faster both ways, it raises the growth a few cycles later from 9e-05 to 0.00051, the most of 21 tried that pile up no residue. Over the last 20 of 200 more cycles the mean growth is 0.00034 with that haste, and 8.6e-05 without. It makes a bare adatom, which real growth may not need."}}, "optB88-vdW": {"outcomes": {"50 to 125 °C": "no growth of ZrSi2, with solid Si3N4 favoured", "150 °C": "no growth of ZrSi2, with solid SiC favoured", "175 to 350 °C": "no growth of ZrSi2, with solid Si3N4 favoured", "375 to 450 °C": "no growth of ZrSi2, with solid C favoured", "475 to 650 °C": "no growth of ZrSi2, with solid SiC favoured"}, "°C": [100, 150, 200, 250, 300, 350, 400], "Zr in a cycle": [0, 0, 0, 0, 0, 0, 0], "Si in a cycle": [0, 0, 0, 0, 0, 0, 0], "Zr from the precursor alone, with no sink for its carbon": [0, 0, 0, 0, 0, 0, 0], "Zr from the precursor alone, if its residues can form solids, and its carbon graphite, with no barrier": [0, 0, 0, 0, 0, 0.01, 0.35], "C left in broken ligands by its first dose": [4.8, 4.8, 4.8, 4.8, 5.0, 7.2, 12], "at_400_°C_where_the_cycles_give_no_growth": {"left_on_each_nm2": {"Si*": 16, "CCC*": 2.9, "N*": 0.99, "Zr(cyclo[CCHCHCHCH])(Cp)*": 0.92}, "most_limiting_step": "Zr(cyclo[CCHCHCHCH])* → Zr* + cyclo[CCHCHCHCH]*, in the dose and purge of SiH3N(CH3)2. Its barrier on the bare face is 2.29 eV. Made ten times faster both ways, it raises the growth a few cycles later from 0.00067 to 0.0028, the most of 17 tried that pile up no residue. Over the last 20 of 200 more cycles the mean growth is 0.0011 with that haste, and 0.00053 without. It makes a bare adatom, which real growth may not need."}}, "RPBE": {"outcomes": {"50 to 650 °C": "no growth of ZrSi2"}, "°C": [100, 150, 200, 250, 300, 350, 400], "Zr in a cycle": [0, 0, 0, 0, 0, 0, 0], "Si in a cycle": [0, 0, 0, 0, 0, 0, 0], "Zr from the precursor alone, with no sink for its carbon": [0, 0, 0, 0, 0, 0, 0], "Zr from the precursor alone, if its residues can form solids, and its carbon graphite, with no barrier": [0, 0, 0, 0, 0, 0, 0], "C left in broken ligands by its first dose": [0, 0, 0, 0, 0, 0, 0], "at_400_°C_where_the_cycles_give_no_growth": {"left_on_each_nm2": {"Si*": 6.6}}}, "rev-vdW-DF2, if every adsorbate crowds every other": {"50 to 75 °C": "no growth of ZrSi2, with solid Si3N4 favoured", "100 to 325 °C": "no growth of ZrSi2, with solid SiC favoured", "350 to 450 °C": "no growth of ZrSi2, with solid C favoured", "475 to 650 °C": "no growth of ZrSi2"}, "rev-vdW-DF2, if a metal atom can join or leave the film with one halogen, as at a kink": {"50 to 100 °C": "no growth of ZrSi2, with solid Si3N4 favoured", "125 to 250 °C": "no growth of ZrSi2, with solid SiC favoured", "275 to 300 °C": "no growth of ZrSi2, with solid Si3N4 favoured", "325 to 375 °C": "no growth of ZrSi2, with solid SiC favoured", "400 to 450 °C": "no growth of ZrSi2, with solid C favoured", "475 to 650 °C": "no growth of ZrSi2, with solid SiC favoured"}}, "one_simulated_cycle": {"about": "Cycle 100 of rev-vdW-DF2's simulation at 400 °C, on each nm². Only the largest amounts are given.", "doses": [{"dose": "ZrCp2Cl2", "gases_given_off_less_taken_up": {}, "left_after_its_purge": {"Si*": 15, "CCC*": 4.0, "N*": 1.2, "Zr(cyclo[CCHCHCHCH])*": 0.33, "Zr(cyclo[CCHCHCHCH])(Cp)*": 0.29}, "change_in_solids": {}}, {"dose": "SiH3N(CH3)2", "gases_given_off_less_taken_up": {"H2(g)": 0.0053}, "left_after_its_purge": {"Si*": 15, "CCC*": 4.0, "N*": 1.2, "Zr(cyclo[CCHCHCHCH])*": 0.33, "Zr(cyclo[CCHCHCHCH])(Cp)*": 0.3}, "change_in_solids": {}}]}, "simulated_window_up_to_400_°C": {"rev-vdW-DF2": "none", "r²SCAN+rVV10": "none", "optB88-vdW": "none", "RPBE": "none", "agreement": "No functional has one.", "rev-vdW-DF2, if every adsorbate crowds every other": "none", "rev-vdW-DF2, if a metal atom can join or leave the film with one halogen, as at a kink": "none"}}